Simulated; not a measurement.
{"material": "amorphous As₁₆Sb₁₆S₅₃Se₁₅", "family": "selector and phase-change alloys", "design": {"base": "S", "second": "As", "second_percent": 16, "third": "Se", "third_percent": 15, "fourth": "Sb", "fourth_percent": 16}, "nominal_atomic_percent": {"As": 16.0, "S": 53.0, "Sb": 16.0, "Se": 15.0}, "method": "One cell of this glass. A learned potential (a NEP) made a melt of about 100 atoms at 1400 K. The DFT code then cooled it on r²SCAN+rVV10's own forces, from 1200 to 300 K at 14 K/ps under 0.3 GPa, at Γ, with large-core PAW datasets, a cutoff of 300 eV, a smearing of 0.15 eV, steps of 7 fs and a loose convergence of the electrons. It then relaxed the atoms and the volume at 0 K, with its usual datasets. One cell's values scatter about the glass's. The load was chosen to bring six trial glasses near their measured densities when a learned potential cooled them. So fast a quench leaves more disorder than a real glass has, and the composition may really crystallise or unmix. The DFT code calculated the cells in r²SCAN+rVV10 at Γ, without spin. A cell counts as relaxed if no force is over 0.15 eV/Å. A learned potential proposes how the ions follow a strain or a field, and directions in which it slides are pinned. That can leave one cell's modulus a fifth too high. The moduli are Voigt's averages, an upper bound. Neighbours are counted within 0.4 Å of the sum of their covalent radii but not across four-membered rings, and their means are over the atoms. The mean bond length averages each kind of bond's median. The formation energy is from the elements' crystals, in the same build and at the same cutoff but on their own k-meshes, with no correction. The electrons' responses are plain r²SCAN's. ε∞ and the Born charges are by perturbation theory, on a shifted 2×2×2 mesh. The spectrum is the DFT code's, of independent electrons on a 2×2×2 mesh, with the empty bands raised by HSE06's shift. Tauc's line is fitted where α is 100,000 to 400,000 per cm. The index is at 1550 nm, from that spectrum alone. The index leaves out the defects' absorption, below the Tauc gap or under 0.25 eV in r²SCAN. From that cut up to the foot of the range of Tauc's fit, or to 0.2 eV above the cut if that is higher, ε₂ is capped by a curve of Tauc's form, (1 − cut/E)², which is scaled to meet the spectrum there, so that ε₂ falls to zero with no step. That shape is a choice. The cut, and the share of ε₂ that the cap keeps, are the whole glass's. A nearly gapless cell's index can be a fifth from the others'.", "check_against_measurements": "None of these values has been checked against measurements.", "atoms_in_the_cell": {"As": 16, "S": 53, "Sb": 16, "Se": 15}, "density_g_per_cm3": 3.592, "youngs_modulus_gpa": null, "mean_coordination": 2.34, "mean_bond_length_angstrom": 2.365, "formation_energy_ev_per_atom": -0.09, "static_dielectric_constant": 11.326, "refractive_index": 2.576, "tauc_gap_ev": 1.853, "bulk_modulus_gpa": null, "shear_modulus_gpa": null, "electronic_dielectric_constant": 6.889, "hse06_gap_between_levels_at_gamma_ev": 1.845, "failures": [], "structure_relaxed_by_dft": {"cubic_cell_side_angstrom": 14.074, "positions_angstrom": {"As": [[5.022, 3.424, 13.749], [10.261, 4.842, 13.927], [13.847, 2.577, 0.189], [11.047, 10.068, 9.385], [4.814, 0.078, 5.715], [11.148, 3.581, 9.199], [4.222, 7.699, 11.277], [11.293, 12.895, 1.551], [12.654, 4.653, 4.067], [0.959, 3.637, 11.437], [4.445, 1.686, 8.784], [13.028, 13.874, 10.988], [1.651, 8.573, 8.852], [5.372, 8.804, 8.505], [0.331, 4.493, 7.65], [13.455, 10.611, 3.299]], "S": [[5.5, 6.317, 1.563], [11.909, 0.273, 7.236], [13.184, 2.582, 4.897], [13.672, 12.254, 9.559], [6.243, 0.573, 4.019], [5.889, 6.194, 11.721], [2.611, 6.929, 12.77], [0.66, 6.206, 6.197], [6.801, 7.774, 7.065], [2.135, 1.694, 8.862], [7.368, 3.368, 13.906], [7.954, 9.127, 10.428], [4.879, 1.499, 12.551], [4.822, 3.739, 9.708], [9.98, 2.237, 11.711], [6.843, 9.868, 1.367], [5.298, 12.299, 9.245], [4.616, 8.664, 4.29], [1.621, 3.815, 13.579], [0.511, 13.166, 0.929], [9.283, 6.253, 1.424], [2.649, 12.094, 7.265], [13.061, 2.761, 12.116], [0.422, 12.082, 13.16], [4.721, 2.385, 1.653], [9.764, 11.293, 7.976], [1.33, 0.827, 0.274], [4.168, 5.212, 8.42], [3.535, 5.924, 1.995], [13.342, 8.505, 4.182], [11.261, 3.471, 2.706], [5.287, 9.37, 12.353], [4.541, 2.239, 6.609], [1.403, 11.123, 4.152], [3.28, 9.584, 1.146], [9.008, 12.863, 1.728], [1.855, 1.516, 10.891], [0.861, 2.82, 5.876], [11.046, 12.781, 11.291], [7.705, 11.228, 4.695], [12.33, 5.844, 13.98], [3.048, 0.069, 4.296], [11.753, 7.788, 3.098], [5.592, 5.082, 4.843], [9.366, 3.162, 8.186], [7.73, 13.969, 7.128], [7.589, 0.167, 10.529], [13.05, 10.682, 13.4], [2.597, 5.892, 5.601], [12.243, 4.685, 7.383], [9.63, 8.269, 9.583], [6.386, 12.601, 10.93], [13.911, 8.992, 0.158]], "Sb": [[5.868, 0.472, 0.505], [1.182, 13.131, 5.613], [2.052, 12.612, 9.603], [6.414, 7.13, 3.717], [9.395, 0.062, 12.611], [2.633, 8.095, 2.957], [8.999, 4.423, 3.04], [7.878, 3.505, 11.502], [0.597, 8.131, 12.027], [9.748, 13.714, 8.597], [2.516, 4.012, 3.996], [8.815, 10.57, 2.616], [6.348, 5.332, 7.192], [7.353, 7.99, 12.59], [4.84, 11.09, 2.279], [8.371, 13.618, 4.827]], "Se": [[12.22, 8.622, 7.804], [6.225, 10.949, 7.746], [9.421, 5.667, 11.816], [4.214, 12.622, 0.26], [9.596, 5.791, 5.236], [0.519, 4.825, 2.564], [3.333, 8.549, 7.175], [0.134, 9.782, 7.42], [2.61, 10.191, 10.389], [9.973, 7.96, 4.422], [12.684, 1.426, 8.912], [12.058, 13.724, 3.717], [11.297, 0.872, 0.375], [11.871, 11.634, 4.813], [12.916, 6.164, 11.874]]}}, "notes_on_the_results": {"why_null": "Values of youngs_modulus_gpa, bulk_modulus_gpa and shear_modulus_gpa that aren't known to be sound are left out."}, "run_times": ["melt and quench on a learned NEP in LAMMPS, and an anneal on PET-MAD-S 1.6, of which only 4 hot melts are used here, 6 runs (100 atoms): 1,235 to 1,287 s each on 4 vCPUs (AMD EPYC).", "r²SCAN+rVV10 dynamics in the DFT code, for one of a quench's four stages, 16 runs (100 atoms): 264 to 570 s each on one H100.", "r²SCAN+rVV10 relaxation, 4 runs (100 atoms): 158 to 301 s each on 8 vCPUs (AMD EPYC, Intel Xeon).", "r²SCAN optical spectrum and HSE06 levels in the DFT code, 4 runs (100 atoms): 224 to 377 s each on 16 vCPUs (Intel Xeon).", "r²SCAN+rVV10 elastic constants in the DFT code, with the ions' moves proposed by the learned potential PET-MAD-S 1.6, 4 runs (100 atoms): 174 to 323 s each on 16 vCPUs (AMD EPYC, Intel Xeon).", "r²SCAN response to a field in the DFT code, 4 runs (100 atoms): 16 to 33 s each on one H100.", "r²SCAN+rVV10 force constants in the DFT code, along moves proposed by the learned potential PET-MAD-S 1.6, 4 runs (100 atoms): 128 to 145 s each on 16 vCPUs (AMD EPYC)."]}